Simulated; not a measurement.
{"formula": "BaFeO3", "space_group": "P6_3/mmc", "property": "magnetic ground state among collinear orders", "method": {"name": "r²SCAN+U (U = 2.5 eV on Fe)", "program": "dft", "known_error": "On oxides and halides with a U in our tests, it told rightly whether a magnet has a net moment or is an antiferromagnet in 158 of 184, missed measured ordered moments by 0.3 μB on average, and gave an order to 10 of 11 that really have none. Its competing phases and elements may have used any of our builds. Put on one zero, their energies agreed within 0.13 meV per atom in nine of ten, but about one magnetic run in fifty ended in another state."}, "notes": ["The moments are spins alone, and a site's is that within a sphere whose radius is about 0.4 of its atom's shortest bond.", "A label such as Fe1 counts that element's sites, in the structure's order."], "caution": "Some of these results are doubtful; see the notes after them.", "values": {"magnetic_order": "antiferromagnetic", "kind_of_order_is_decided_in_this_method": false, "net_moment_μB_per_formula_unit": 0.0, "site_moments_μB": {"Fe1": [3.8, -3.8], "Fe2": [3.33, -3.33], "O2": [0.08, -0.08]}, "list_of_orders": [{"order": "the ground state's order (spins opposed in all of the Fe2–Fe2 pairs at 2.63 Å, none of the Fe1–Fe2 pairs at 3.91 Å and all at 5.79 Å)", "energy_meV_per_magnetic_atom": -7.3}, {"order": "parallel spins", "energy_meV_per_magnetic_atom": 0}, {"order": "spins opposed in all of the Fe2–Fe2 pairs at 2.63 Å, 1/3 of the Fe1–Fe2 pairs at 3.91 Å and 2/3 at 5.79 Å", "energy_meV_per_magnetic_atom": 42}, {"order": "spins opposed in all of the Fe2–Fe2 pairs at 2.63 Å, all of the Fe1–Fe2 pairs at 3.91 Å and none at 5.79 Å", "energy_meV_per_magnetic_atom": 156}]}, "measured": ["Measured on BaFeO3 (cubic perovskite, Pm-3m): saturation moment per atom 0.7 μB (powder, in a saturating field, magnetisation)."], "structure": {"cell": {"a": 5.665, "c": 13.858}, "sites": [["Ba", "2b", 0, 0, 0.25], ["Ba", "4f", "1/3", "2/3", 0.0903], ["Fe", "2a", 0, 0, 0], ["Fe", "4f", "1/3", "2/3", 0.6554], ["O", "6h", 0.5188, 0.0376, 0.25], ["O", "12k", 0.1685, 0.337, 0.5815]], "relaxed_in": "r²SCAN+U (U = 2.5 eV on Fe)", "starting_structure": "a calculated one from the Materials Project"}, "ground_state": {"method": "r²SCAN+U", "program": "dft", "energy_above_hull_meV_per_atom": 21}, "notes_on_the_results": {"notes": ["By their coarse meshes of k-points, the list's energies can be several meV off.", "In r²SCAN the crystal comes out ferromagnetic instead.", "The crystal lies 21 meV per atom above another structure of this formula, in space group R3m.", "The magnetic order is undecided, since the lowest states are too close to rank with confidence. One of them has a net moment of 1.3 μB per formula unit, and the values are for another. Spins are opposed in all of the Fe2–Fe2 pairs at 2.62 Å. The spins form (001) layers 2.1 to 2.6 Å apart, three up and three down. The pairs that O bridges at over 140° are Fe–O–Fe at 3.92 Å (178°), all parallel.", "This is the lowest state found from 20 collinear starts. The list's distances and energies, per Fe, are from rougher runs with fewer k-points, on the structure relaxed from parallel spins. With the two compared states relaxed and with the full k-points, this state lies 7.4 meV per Fe below parallel spins. The list leaves out further states, from +43 up.", "The Fe ions lie on a symmetry axis and, by a rough count from the net moment, may have their d level partly filled, and no run started from a Jahn–Teller distortion that alternates from ion to ion. So r²SCAN+U could have missed a gap that needs such a distortion, or an order of the orbitals or charges.", "The electrons with a U may settle in several states, and this is the lowest that a search found in this cell.", "The crystal comes out as a metal with its U, which suits insulators: a U favours moments, and an order of charges or orbitals that would open a gap can be missed."]}}